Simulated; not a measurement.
{"material": "amorphous Si₅₆B₃₀Zr₉Al₅ oxynitride with 16% N", "family": "silicate glasses and oxynitrides", "design": {"base": "Si", "second": "Zr", "second_percent": 9, "third": "B", "third_percent": 30, "fourth": "Al", "fourth_percent": 5, "nitrogen": 16}, "nominal_atomic_percent": {"Al": 1.86, "B": 11.15, "N": 10.05, "O": 52.77, "Si": 20.82, "Zr": 3.35}, "method": "One cell of this glass, which learned potentials quenched from the melt and DFT then relaxed. One cell's values scatter about the glass's. Springs kept the hot anions from pairing. So fast a quench leaves more disorder than a real glass has, and the composition may really crystallise or unmix. VASP then calculated the cells in r²SCAN+rVV10 at one k-point, without spin. A cell counts as relaxed if no force is over 0.15 eV/Å. A learned potential proposes how the ions follow a strain or a field, and directions in which it slides are pinned. That can leave one cell's modulus a fifth too high. The moduli are Voigt's averages, an upper bound. Neighbours are counted within 1.32 times the cation's usual distance to its three nearest anions, and their means are over the cations. The mean bond length averages each kind of bond's median. The formation energy is from the elements' crystals and molecules, whose runs had their own cutoff and k-meshes, with no correction. The electrons' responses are plain r²SCAN's. The spectrum is of independent electrons on a finer mesh, with the empty bands raised by HSE06's shift. Tauc's line is fitted where α is 30,000 to 200,000 per cm, and no gap is given where it ends well below the cells' lowest transitions. The index is at 633 nm, from ε∞ in a finite field, with that spectrum's dispersion.", "check_against_measurements": {"summary": "Against measurements on dense films and bulk glasses of oxides and oxynitrides, this method's mean error, and its root-mean-square error in a change, were: density 1% low and 5% (45 cases); Young's modulus 18% low and 21% (29 cases); index 1% high and 3% (34 cases); dielectric constant κ 3% low and 37% (76 cases); Tauc gap 13% low and 23% (31 cases, and 1 with no value). Over amorphous materials of all sorts, they were 1% high and 2% for 50 bond lengths, and 1% high and 13% for 53 coordination numbers. No formation energy or thermal conductivity was compared.", "properties": {"density": {"bar": "met", "least_change_taken_as_resolved": "12%"}, "Young's modulus": {"bar": "missed, with an error in a change of 21% (23% among films), against a bar of 11% and 64% for predicting no change", "least_change_taken_as_resolved": "26%"}, "refractive index": {"bar": "missed, with an error in a change of 4.1% among films, against a bar of 3.5% and 19% for predicting no change", "least_change_taken_as_resolved": "7%"}, "dielectric constant κ": {"bar": "missed, with an error in a change of 37% (45% among films), against a bar of 15% and 90% for predicting no change", "least_change_taken_as_resolved": "45%"}, "Tauc gap": {"bar": "missed, with an error in a change of 23%, against a bar of 9% and 39% for predicting no change", "least_change_taken_as_resolved": "26%"}, "mean bond length": {"bar": "missed, with an error in a change of 2.7% among films, against a bar of 2% and 22% for predicting no change", "least_change_taken_as_resolved": "4%"}, "mean coordination number": {"bar": "missed, with an error in a change of 13% (15% among films), against a bar of 10% and 69% for predicting no change", "least_change_taken_as_resolved": "17%"}}}, "caution": "Some of these results are doubtful; see the notes after them.", "atoms_in_the_cell": {"Al": 2, "B": 10, "N": 10, "O": 51, "Si": 21, "Zr": 3}, "density_g_per_cm3": 2.411, "youngs_modulus_gpa": 61.131, "mean_coordination": 3.778, "mean_bond_length_angstrom": 1.641, "formation_energy_ev_per_atom": -2.531, "bulk_modulus_gpa": 42.069, "shear_modulus_gpa": 24.3, "failures": [], "structure_from_the_learned_potential": {"cubic_cell_side_angstrom": 11.103, "positions_angstrom": {"Al": [[7.121, 2.89, 8.667], [3.504, 5.791, 1.421]], "B": [[0.869, 0.49, 3.24], [3.063, 0.794, 9.826], [9.393, 5.883, 5.239], [9.366, 0.986, 0.82], [7.184, 5.301, 10.183], [1.797, 8.072, 1.223], [5.193, 6.793, 7.385], [6.655, 9.048, 7.746], [4.662, 0.798, 3.125], [5.892, 0.396, 8.046]], "N": [[3.887, 10.829, 10.287], [8.011, 6.419, 10.043], [1.998, 6.705, 0.823], [10.267, 6.598, 5.798], [5.784, 1.541, 2.635], [6.398, 4.324, 9.471], [6.093, 10.141, 8.538], [1.819, 0.924, 10.546], [9.56, 8.105, 0.444], [0.989, 9.141, 0.71]], "O": [[7.319, 8.508, 1.83], [4.585, 8.227, 3.954], [8.777, 2.512, 8.861], [6.593, 5.27, 0.426], [8.493, 5.154, 4.628], [5.02, 0.652, 7.005], [0.204, 2.361, 8.443], [9.668, 10.748, 0.78], [7.074, 4.065, 2.663], [10.672, 5.712, 10.792], [0.518, 8.654, 4.729], [7.884, 9.3, 7.148], [2.888, 10.111, 4.672], [10.932, 10.719, 3.16], [10.249, 1.938, 0.465], [6.137, 7.779, 7.499], [4.942, 6.985, 1.571], [10.726, 9.891, 9.686], [9.497, 2.537, 6.376], [10.364, 7.456, 9.033], [1.18, 1.021, 4.467], [5.934, 2.535, 0.269], [3.378, 1.759, 8.879], [8.561, 6.3, 2.24], [4.297, 3.261, 6.986], [6.248, 1.427, 8.835], [9.436, 10.196, 5.253], [2.641, 1.176, 6.451], [8.128, 1.386, 1.281], [9.744, 0.278, 7.651], [1.694, 0.726, 2.211], [1.78, 8.458, 8.844], [6.95, 3.246, 6.791], [4.287, 10.645, 2.552], [4.134, 4.532, 0.379], [7.628, 0.673, 6.337], [7.735, 2.319, 4.362], [6.366, 6.363, 3.756], [3.925, 1.294, 4.159], [11.006, 8.949, 7.122], [5.444, 8.621, 10.504], [1.666, 7.031, 6.69], [2.72, 8.698, 2.203], [9.563, 8.548, 3.221], [1.496, 4.135, 11.073], [5.514, 5.609, 6.663], [5.523, 3.643, 4.691], [3.723, 5.711, 3.192], [3.952, 6.939, 7.954], [6.29, 10.986, 0.229], [1.83, 5.933, 9.226]], "Si": [[2.35, 7.063, 8.18], [4.903, 6.799, 3.228], [3.59, 9.372, 3.414], [7.996, 2.195, 5.918], [3.854, 1.735, 7.35], [0.326, 7.745, 6.08], [7.613, 5.471, 3.259], [0.17, 8.754, 8.694], [8.737, 10.589, 6.649], [1.211, 5.686, 10.739], [2.66, 0.618, 4.957], [8.821, 7.922, 1.98], [9.894, 1.906, 7.868], [5.507, 4.039, 6.269], [6.545, 1.249, 1.049], [10.529, 9.521, 0.167], [10.405, 9.56, 4.142], [5.56, 4.042, 10.982], [6.437, 2.867, 3.567], [9.606, 6.855, 10.328], [5.43, 10.204, 10.139]], "Zr": [[0.613, 2.496, 10.395], [2.454, 10.658, 0.783], [6.573, 7.44, 0.372]]}}, "structure_relaxed_by_dft": {"cubic_cell_side_angstrom": 11.092, "positions_angstrom": {"Al": [[7.117, 2.888, 8.651], [3.489, 5.779, 1.42]], "B": [[0.852, 0.503, 3.234], [3.068, 0.796, 9.822], [9.391, 5.887, 5.231], [9.344, 0.977, 0.825], [7.181, 5.29, 10.165], [1.777, 8.063, 1.23], [5.196, 6.777, 7.378], [6.657, 9.029, 7.746], [4.648, 0.802, 3.13], [5.907, 0.392, 8.033]], "N": [[3.861, 10.792, 10.263], [8.006, 6.408, 10.038], [1.985, 6.702, 0.824], [10.245, 6.604, 5.823], [5.773, 1.531, 2.633], [6.388, 4.323, 9.453], [6.095, 10.126, 8.53], [1.846, 0.951, 10.57], [9.548, 8.102, 0.435], [0.983, 9.14, 0.723]], "O": [[7.303, 8.505, 1.836], [4.588, 8.225, 3.953], [8.778, 2.527, 8.847], [6.585, 5.26, 0.429], [8.5, 5.153, 4.604], [5.023, 0.647, 6.995], [0.223, 2.341, 8.437], [9.637, 10.728, 0.784], [7.075, 4.053, 2.65], [10.659, 5.701, 10.768], [0.524, 8.642, 4.716], [7.888, 9.283, 7.148], [2.879, 10.107, 4.678], [10.911, 10.712, 3.152], [10.243, 1.92, 0.471], [6.144, 7.758, 7.504], [4.925, 6.988, 1.563], [10.732, 9.905, 9.679], [9.496, 2.527, 6.362], [10.362, 7.47, 9.026], [1.165, 1.026, 4.468], [5.898, 2.523, 0.267], [3.393, 1.765, 8.881], [8.55, 6.294, 2.217], [4.304, 3.255, 6.98], [6.257, 1.425, 8.823], [9.433, 10.19, 5.247], [2.633, 1.178, 6.46], [8.104, 1.388, 1.271], [9.736, 0.276, 7.653], [1.675, 0.752, 2.202], [1.793, 8.455, 8.84], [6.949, 3.237, 6.775], [4.27, 10.636, 2.554], [4.124, 4.54, 0.361], [7.618, 0.664, 6.336], [7.732, 2.307, 4.351], [6.364, 6.352, 3.738], [3.909, 1.301, 4.161], [11.009, 8.961, 7.112], [5.421, 8.588, 10.474], [1.671, 7.031, 6.682], [2.703, 8.691, 2.221], [9.552, 8.532, 3.221], [1.504, 4.134, 11.084], [5.513, 5.603, 6.642], [5.523, 3.642, 4.675], [3.718, 5.704, 3.192], [3.954, 6.917, 7.944], [6.258, 10.962, 0.23], [1.834, 5.927, 9.219]], "Si": [[2.355, 7.056, 8.171], [4.9, 6.796, 3.223], [3.578, 9.362, 3.422], [7.993, 2.183, 5.907], [3.857, 1.731, 7.35], [0.328, 7.745, 6.074], [7.616, 5.46, 3.242], [0.183, 8.764, 8.685], [8.735, 10.571, 6.645], [1.212, 5.684, 10.731], [2.645, 0.628, 4.964], [8.814, 7.92, 1.972], [9.895, 1.906, 7.857], [5.506, 4.034, 6.254], [6.521, 1.239, 1.045], [10.521, 9.518, 0.167], [10.396, 9.549, 4.135], [5.552, 4.039, 10.963], [6.434, 2.857, 3.554], [9.596, 6.852, 10.311], [5.407, 10.176, 10.122]], "Zr": [[0.61, 2.504, 10.393], [2.467, 10.655, 0.806], [6.568, 7.436, 0.373]]}}, "notes_on_the_results": {"known_limit": "Over the 6 cells of amorphous Si₅₆B₃₀Zr₉Al₅ oxynitride with 16% N, 6 of the 67 B atoms have only two neighbours. The learned potential's fast quench often leaves such atoms, so boron's coordination here, and the properties that depend on it, needn't be a real glass's."}, "run_times": ["melt and quench on the learned potential PET-MAD-S 1.6 (with VASP's single points, to correct its pressure), 6 runs (97 to 102 atoms): 5,911 to 8,468 s each on 4 vCPUs (AMD EPYC).", "r²SCAN+rVV10 relaxation in VASP, 6 runs (97 to 102 atoms): 208 to 788 s each on 16 vCPUs (AMD EPYC, Intel Xeon).", "r²SCAN response to a field in VASP, 4 runs (97 to 102 atoms): 1,027 to 2,473 s each on 16 vCPUs (AMD EPYC, Intel Xeon).", "r²SCAN+rVV10 force constants in VASP, 4 runs (97 to 102 atoms): 345 to 743 s each on 16 vCPUs (AMD EPYC, Intel Xeon).", "r²SCAN+rVV10 elastic constants in VASP, 6 runs (97 to 102 atoms): 593 to 1,204 s each on 16 vCPUs (AMD EPYC, Intel Xeon).", "HSE06 levels in VASP, 4 runs (97 to 102 atoms): 140 to 214 s each on 16 vCPUs (AMD EPYC, Intel Xeon).", "r²SCAN optical spectrum in VASP, 4 runs (97 to 102 atoms): 332 to 822 s each on 16 vCPUs (AMD EPYC, Intel Xeon)."]}